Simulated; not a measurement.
{"formula": "KZnPuO5", "space_group": "C2/c", "property": "effective masses", "method": {"name": "r²SCAN without spin–orbit coupling or phonons, as the bare bands' conductivity masses, averaged over each edge's carriers at 300 K", "program": "The DFT code and BoltzTraP2 26.3.1", "known_error": "We have no test on magnets or on f bands, whose masses depend strongly on the functional."}, "notes": ["A carrier's mass is the harmonic mean over directions.", "The distance to the next band is the least at one k-point, among the states within 0.1 eV of the edge.", "The moments are held in their order, which a real crystal may have lost at 300 K. Another order, even of nearly the same energy, can halve or double a heavy mass.", "In reality an actinide's 5f bands are much changed by spin–orbit coupling and by correlation, which are left out, so the figures for any edge that is made of them are only a rough guide.", "Coordinates of k are in the reciprocal axes of the conventional cell.", "The remaining notes are on the crystal's structure and ground state.", "A partly filled 5f shell has several states in r²SCAN, and a calculation can end in one that is up to 0.1 eV per atom above the lowest, with another gap and another ranking of the magnetic orders.", "r²SCAN puts the filled 5f levels of plutonium too high and the empty ones too low, so the real gap may be much wider than r²SCAN's, as it was by 1.5 to 2 eV in our tests of three dioxides.", "With spin–orbit coupling a gap in r²SCAN is usually too narrow, so it needn't be nearer the real one than the gap without.", "r²SCAN can choose the wrong magnetic order, or give one to a crystal that really has none."], "caution": "Some of these results are doubtful; see the notes after them.", "values": {"electron_mass_mₑ": 2.6, "electron_masses_by_direction_mₑ": {"at 6° from c": 1.4, "along b": 4.3, "at 6° from the normal to the bc plane": 5.4}, "electron_density_of_states_mass_mₑ": 2.7, "effective_density_of_conduction_states_at_300_K_per_cm3": 1.1e+20, "conduction_bottom_at": "Γ", "distance_to_the_next_conduction_band_of_its_spin_eV": 0.14, "hole_mass_mₑ": 2.6, "hole_masses_by_direction_mₑ": {"at 11° from the normal to the bc plane": 1.6, "along b": 2.8, "at 11° from c": 6.7}, "hole_density_of_states_mass_mₑ": 3.1, "effective_density_of_valence_states_at_300_K_per_cm3": 1.3e+20, "valence_top_at": "zone-boundary point k = (0, 1, 0)", "distance_to_the_next_valence_band_of_its_spin_eV": 0.1}, "structure": {"cell": {"a": 7.311, "b": 9.535, "c": 8.001, "beta": 116.66}, "sites": [["K", "4e", 0, 0.3316, 0.25], ["Zn", "4e", 0, 0.6948, 0.25], ["Pu", "4a", 0, 0, 0], ["O", "4e", 0, 0.0609, 0.25], ["O", "8f", 0.0879, 0.19, 0.5986], ["O", "8f", 0.2172, 0.4365, 0.9025]], "relaxed_in": "r²SCAN", "starting_structure": "a calculated one from the Alexandria database"}, "ground_state": {"method": "r²SCAN", "program": "dft", "energy_above_hull_meV_per_atom": 97, "magnetic_order": "antiferromagnetic"}, "notes_on_the_results": {"notes": ["HSE06 puts the valence top at Γ, so the holes' masses may differ from these.", "The gap of these bands, 1.51 eV, is well under HSE06's, 2.75, so their edges may be other states than the real ones, or have other shapes.", "The remaining notes are on the crystal's structure and ground state.", "The ground state's moments on plutonium are the spins alone, without the orbital moments that spin–orbit coupling brings. The real moments on plutonium, and their order, may be quite different, or they may vanish."]}, "run_times": {"this_property": ["r²SCAN single point with band energies, 5 runs (16 atoms, 180 k-points, spin-polarised): from 40 s (bands at 265 k-points) to 1.9 min (bands at 123 k-points) on 16 vCPUs, summing to 7.6 min.", "BoltzTraP2, band interpolation and Boltzmann transport (16 atoms, 18 bands, 645 irreducible k-points): 13 s on 4 vCPUs (Intel Xeon).", "Together these used 2.0 vCPU-hours."]}}